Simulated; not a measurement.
{"series": "A molecule breaks one of a surface atom's bonds (the etchant: H₂O; the proton's relay: H₂O; the surface: α-quartz SiO₂(0001) with 9.7 geminal silanols per nm²; the site: 1; the bond: to *O (a back bond); the atom's bonds to the solid: 2)", "what_changes": "the atom's end groups", "about": "These values are gathered from the members' own records, and the series may have further members that aren't given here. A pair of members is compared in the methods that have both. The methods disagree on it if two put it in opposite orders, each by more than any stated margin, and it's otherwise too close to tell if one is within that margin. Signs are counted likewise. A percentage is null where the mean size is within the margin. Agreement between methods doesn't show that they're right.", "quantities": [{"quantity": "the barrier from the lowest earlier minimum on the surface to the saddle, in eV", "methods_and_checks": ["Plane-wave PAW DFT on slabs in VASP 6.6.1, with no zero-point terms. A learned potential proposed the structures, r²SCAN+rVV10 converged them, and any other method is a single point on those. Where 17 saddles from the same search were set against experiments, mostly for small molecules on silicon and metals, r²SCAN+rVV10's energy from the gas was off by 0.38 eV on average (70% of their mean size), and too low in 16. Against seven measured activation energies of eliminations from silanes, halodisilanes and germanes in the gas, r²SCAN+rVV10 with zero-point terms was off by 0.18 eV on average (8%), and missed our mark on the changes between like reactions (0.28 eV off, or about 100% of their mean size). On those molecules ωB97M-V (7%) and CCSD(T) (5%) met our marks. The highest step of one atom's removal didn't predict the measured activation energies of eight whole etches of Si and SiO₂, and missed our mark. Three of those, all by halogens or their atoms, had a stage for which no path to a stable product was found, and the other five were off by 0.8 eV on average (about 80%). These checks, and any counts of repeated searches, are from calculations in our DFT code, another code. The quickest 26 of 28 steps that were searched afresh in both codes had the same sort of outcome, though in one a search found only a part of the path. Their r²SCAN+rVV10 barriers and other energies differed by a mean 0.018 eV (under 2%), and by at most 0.05 eV but for two reaction energies (0.13 and 0.28 eV), whose searches probably found different products. The other 2 weren't compared. RPBE has no dispersion term, so can put a state that dispersion binds, as it does a large adsorbed molecule, far too high. The methods' agreement is therefore also counted without it. A value “on a cluster” is a hybrid's on the slab, corrected to the named method on a cluster that is cut from it, and so isn't independent of that hybrid's."], "members": [{"member": "(OH)₂", "r²SCAN+rVV10": 1.96, "CCSD(T) on a cluster": 2.12, "HSE06-D3(BJ)": 2.11, "rev-vdW-DF2": 2.01, "RPBE": 2.42, "ωB97M-V on a cluster": 2.04}, {"member": "F₂", "r²SCAN+rVV10": 1.34, "CCSD(T) on a cluster": 1.69, "HSE06-D3(BJ)": 1.54, "rev-vdW-DF2": 1.36, "RPBE": 1.99, "ωB97M-V on a cluster": 1.54}], "agreement": {"margin": 0.03, "all methods but CCSD(T) on a cluster and RPBE and ωB97M-V on a cluster": {"on_each_member's_sign": {"agree": 2, "disagree": 0}, "on_each_pair's_order": {"agree": 1, "disagree": 0}}, "all methods": {"on_each_member's_sign": {"agree": 2, "disagree": 0}, "on_each_pair's_order": {"agree": 1, "disagree": 0}}, "HSE06-D3(BJ) against r²SCAN+rVV10": {"on_each_member's_sign": {"agree": 2, "disagree": 0}, "on_each_pair's_order": {"agree": 1, "disagree": 0}, "mean_difference": 0.175, "mean_absolute_difference_as_percent_of_the_mean_size": 10.6, "mean_absolute_difference_in_changes_between_members_as_percent_of_their_mean_size": 8.1}, "rev-vdW-DF2 against r²SCAN+rVV10": {"on_each_member's_sign": {"agree": 2, "disagree": 0}, "on_each_pair's_order": {"agree": 1, "disagree": 0}, "mean_difference": 0.035, "mean_absolute_difference_as_percent_of_the_mean_size": 2.1, "mean_absolute_difference_in_changes_between_members_as_percent_of_their_mean_size": 4.8}, "CCSD(T) on a cluster against r²SCAN+rVV10": {"on_each_member's_sign": {"agree": 2, "disagree": 0}, "on_each_pair's_order": {"agree": 1, "disagree": 0}, "mean_difference": 0.255, "mean_absolute_difference_as_percent_of_the_mean_size": 15.5, "mean_absolute_difference_in_changes_between_members_as_percent_of_their_mean_size": 30.6}, "RPBE against r²SCAN+rVV10": {"on_each_member's_sign": {"agree": 2, "disagree": 0}, "on_each_pair's_order": {"agree": 1, "disagree": 0}, "mean_difference": 0.555, "mean_absolute_difference_as_percent_of_the_mean_size": 33.6, "mean_absolute_difference_in_changes_between_members_as_percent_of_their_mean_size": 30.6}, "ωB97M-V on a cluster against r²SCAN+rVV10": {"on_each_member's_sign": {"agree": 2, "disagree": 0}, "on_each_pair's_order": {"agree": 1, "disagree": 0}, "mean_difference": 0.14, "mean_absolute_difference_as_percent_of_the_mean_size": 8.5, "mean_absolute_difference_in_changes_between_members_as_percent_of_their_mean_size": 19.4}}}, {"quantity": "the largest rise on the whole way from the reactants to the products, any desorption included, in eV", "methods_and_checks": ["Plane-wave PAW DFT on slabs in VASP 6.6.1, with no zero-point terms. A learned potential proposed the structures, r²SCAN+rVV10 converged them, and any other method is a single point on those. Where 17 saddles from the same search were set against experiments, mostly for small molecules on silicon and metals, r²SCAN+rVV10's energy from the gas was off by 0.38 eV on average (70% of their mean size), and too low in 16. Against seven measured activation energies of eliminations from silanes, halodisilanes and germanes in the gas, r²SCAN+rVV10 with zero-point terms was off by 0.18 eV on average (8%), and missed our mark on the changes between like reactions (0.28 eV off, or about 100% of their mean size). On those molecules ωB97M-V (7%) and CCSD(T) (5%) met our marks. The highest step of one atom's removal didn't predict the measured activation energies of eight whole etches of Si and SiO₂, and missed our mark. Three of those, all by halogens or their atoms, had a stage for which no path to a stable product was found, and the other five were off by 0.8 eV on average (about 80%). These checks, and any counts of repeated searches, are from calculations in our DFT code, another code. The quickest 26 of 28 steps that were searched afresh in both codes had the same sort of outcome, though in one a search found only a part of the path. Their r²SCAN+rVV10 barriers and other energies differed by a mean 0.018 eV (under 2%), and by at most 0.05 eV but for two reaction energies (0.13 and 0.28 eV), whose searches probably found different products. The other 2 weren't compared. RPBE has no dispersion term, so can put a state that dispersion binds, as it does a large adsorbed molecule, far too high. The methods' agreement is therefore also counted without it. A value “on a cluster” is a hybrid's on the slab, corrected to the named method on a cluster that is cut from it, and so isn't independent of that hybrid's."], "members": [{"member": "(OH)₂", "r²SCAN+rVV10": 1.96, "CCSD(T) on a cluster": 2.12, "HSE06-D3(BJ)": 2.11, "rev-vdW-DF2": 2.01, "RPBE": 2.42, "ωB97M-V on a cluster": 2.04}, {"member": "F₂", "r²SCAN+rVV10": 1.34, "CCSD(T) on a cluster": 1.69, "HSE06-D3(BJ)": 1.54, "rev-vdW-DF2": 1.36, "RPBE": 1.99, "ωB97M-V on a cluster": 1.54}], "agreement": {"margin": 0.03, "all methods but CCSD(T) on a cluster and RPBE and ωB97M-V on a cluster": {"on_each_member's_sign": {"agree": 2, "disagree": 0}, "on_each_pair's_order": {"agree": 1, "disagree": 0}}, "all methods": {"on_each_member's_sign": {"agree": 2, "disagree": 0}, "on_each_pair's_order": {"agree": 1, "disagree": 0}}, "HSE06-D3(BJ) against r²SCAN+rVV10": {"on_each_member's_sign": {"agree": 2, "disagree": 0}, "on_each_pair's_order": {"agree": 1, "disagree": 0}, "mean_difference": 0.175, "mean_absolute_difference_as_percent_of_the_mean_size": 10.6, "mean_absolute_difference_in_changes_between_members_as_percent_of_their_mean_size": 8.1}, "rev-vdW-DF2 against r²SCAN+rVV10": {"on_each_member's_sign": {"agree": 2, "disagree": 0}, "on_each_pair's_order": {"agree": 1, "disagree": 0}, "mean_difference": 0.035, "mean_absolute_difference_as_percent_of_the_mean_size": 2.1, "mean_absolute_difference_in_changes_between_members_as_percent_of_their_mean_size": 4.8}, "CCSD(T) on a cluster against r²SCAN+rVV10": {"on_each_member's_sign": {"agree": 2, "disagree": 0}, "on_each_pair's_order": {"agree": 1, "disagree": 0}, "mean_difference": 0.255, "mean_absolute_difference_as_percent_of_the_mean_size": 15.5, "mean_absolute_difference_in_changes_between_members_as_percent_of_their_mean_size": 30.6}, "RPBE against r²SCAN+rVV10": {"on_each_member's_sign": {"agree": 2, "disagree": 0}, "on_each_pair's_order": {"agree": 1, "disagree": 0}, "mean_difference": 0.555, "mean_absolute_difference_as_percent_of_the_mean_size": 33.6, "mean_absolute_difference_in_changes_between_members_as_percent_of_their_mean_size": 30.6}, "ωB97M-V on a cluster against r²SCAN+rVV10": {"on_each_member's_sign": {"agree": 2, "disagree": 0}, "on_each_pair's_order": {"agree": 1, "disagree": 0}, "mean_difference": 0.14, "mean_absolute_difference_as_percent_of_the_mean_size": 8.5, "mean_absolute_difference_in_changes_between_members_as_percent_of_their_mean_size": 19.4}}}, {"quantity": "the saddle's energy from the gas, in eV", "methods_and_checks": ["Plane-wave PAW DFT on slabs in VASP 6.6.1, with no zero-point terms. A learned potential proposed the structures, r²SCAN+rVV10 converged them, and any other method is a single point on those. Where 17 saddles from the same search were set against experiments, mostly for small molecules on silicon and metals, r²SCAN+rVV10's energy from the gas was off by 0.38 eV on average (70% of their mean size), and too low in 16. Against seven measured activation energies of eliminations from silanes, halodisilanes and germanes in the gas, r²SCAN+rVV10 with zero-point terms was off by 0.18 eV on average (8%), and missed our mark on the changes between like reactions (0.28 eV off, or about 100% of their mean size). On those molecules ωB97M-V (7%) and CCSD(T) (5%) met our marks. The highest step of one atom's removal didn't predict the measured activation energies of eight whole etches of Si and SiO₂, and missed our mark. Three of those, all by halogens or their atoms, had a stage for which no path to a stable product was found, and the other five were off by 0.8 eV on average (about 80%). These checks, and any counts of repeated searches, are from calculations in our DFT code, another code. The quickest 26 of 28 steps that were searched afresh in both codes had the same sort of outcome, though in one a search found only a part of the path. Their r²SCAN+rVV10 barriers and other energies differed by a mean 0.018 eV (under 2%), and by at most 0.05 eV but for two reaction energies (0.13 and 0.28 eV), whose searches probably found different products. The other 2 weren't compared. RPBE has no dispersion term, so can put a state that dispersion binds, as it does a large adsorbed molecule, far too high. The methods' agreement is therefore also counted without it. A value “on a cluster” is a hybrid's on the slab, corrected to the named method on a cluster that is cut from it, and so isn't independent of that hybrid's."], "members": [{"member": "(OH)₂", "r²SCAN+rVV10": 0.8, "CCSD(T) on a cluster": 1.09, "HSE06-D3(BJ)": 1.03, "rev-vdW-DF2": 0.93, "RPBE": 2.01, "ωB97M-V on a cluster": 0.98}, {"member": "F₂", "r²SCAN+rVV10": 0.06, "CCSD(T) on a cluster": 0.53, "HSE06-D3(BJ)": 0.36, "rev-vdW-DF2": 0.19, "RPBE": 1.44, "ωB97M-V on a cluster": 0.38}], "agreement": {"margin": 0.03, "all methods but CCSD(T) on a cluster and RPBE and ωB97M-V on a cluster": {"on_each_member's_sign": {"agree": 2, "disagree": 0}, "on_each_pair's_order": {"agree": 1, "disagree": 0}}, "all methods": {"on_each_member's_sign": {"agree": 2, "disagree": 0}, "on_each_pair's_order": {"agree": 1, "disagree": 0}}, "HSE06-D3(BJ) against r²SCAN+rVV10": {"on_each_member's_sign": {"agree": 2, "disagree": 0}, "on_each_pair's_order": {"agree": 1, "disagree": 0}, "mean_difference": 0.265, "mean_absolute_difference_as_percent_of_the_mean_size": 61.6, "mean_absolute_difference_in_changes_between_members_as_percent_of_their_mean_size": 9.5}, "rev-vdW-DF2 against r²SCAN+rVV10": {"on_each_member's_sign": {"agree": 2, "disagree": 0}, "on_each_pair's_order": {"agree": 1, "disagree": 0}, "mean_difference": 0.13, "mean_absolute_difference_as_percent_of_the_mean_size": 30.2, "mean_absolute_difference_in_changes_between_members_as_percent_of_their_mean_size": 0.0}, "CCSD(T) on a cluster against r²SCAN+rVV10": {"on_each_member's_sign": {"agree": 2, "disagree": 0}, "on_each_pair's_order": {"agree": 1, "disagree": 0}, "mean_difference": 0.38, "mean_absolute_difference_as_percent_of_the_mean_size": 88.4, "mean_absolute_difference_in_changes_between_members_as_percent_of_their_mean_size": 24.3}, "RPBE against r²SCAN+rVV10": {"on_each_member's_sign": {"agree": 2, "disagree": 0}, "on_each_pair's_order": {"agree": 1, "disagree": 0}, "mean_difference": 1.29, "mean_absolute_difference_as_percent_of_the_mean_size": 301.2, "mean_absolute_difference_in_changes_between_members_as_percent_of_their_mean_size": 23.0}, "ωB97M-V on a cluster against r²SCAN+rVV10": {"on_each_member's_sign": {"agree": 2, "disagree": 0}, "on_each_pair's_order": {"agree": 1, "disagree": 0}, "mean_difference": 0.25, "mean_absolute_difference_as_percent_of_the_mean_size": 58.1, "mean_absolute_difference_in_changes_between_members_as_percent_of_their_mean_size": 18.9}}}, {"quantity": "the adsorption energy, in eV", "methods_and_checks": ["Plane-wave PAW DFT on slabs in VASP 6.6.1, with no zero-point terms. A learned potential proposed the structures, r²SCAN+rVV10 converged them, and any other method is a single point on those. Where 17 saddles from the same search were set against experiments, mostly for small molecules on silicon and metals, r²SCAN+rVV10's energy from the gas was off by 0.38 eV on average (70% of their mean size), and too low in 16. Against seven measured activation energies of eliminations from silanes, halodisilanes and germanes in the gas, r²SCAN+rVV10 with zero-point terms was off by 0.18 eV on average (8%), and missed our mark on the changes between like reactions (0.28 eV off, or about 100% of their mean size). On those molecules ωB97M-V (7%) and CCSD(T) (5%) met our marks. The highest step of one atom's removal didn't predict the measured activation energies of eight whole etches of Si and SiO₂, and missed our mark. Three of those, all by halogens or their atoms, had a stage for which no path to a stable product was found, and the other five were off by 0.8 eV on average (about 80%). These checks, and any counts of repeated searches, are from calculations in our DFT code, another code. The quickest 26 of 28 steps that were searched afresh in both codes had the same sort of outcome, though in one a search found only a part of the path. Their r²SCAN+rVV10 barriers and other energies differed by a mean 0.018 eV (under 2%), and by at most 0.05 eV but for two reaction energies (0.13 and 0.28 eV), whose searches probably found different products. The other 2 weren't compared. RPBE has no dispersion term, so can put a state that dispersion binds, as it does a large adsorbed molecule, far too high. The methods' agreement is therefore also counted without it. A value “on a cluster” is a hybrid's on the slab, corrected to the named method on a cluster that is cut from it, and so isn't independent of that hybrid's."], "members": [{"member": "(OH)₂", "r²SCAN+rVV10": -1.16, "CCSD(T) on a cluster": -1.03, "HSE06-D3(BJ)": -1.09, "rev-vdW-DF2": -1.08, "RPBE": -0.42, "ωB97M-V on a cluster": -1.05}, {"member": "F₂", "r²SCAN+rVV10": -1.28, "CCSD(T) on a cluster": -1.15, "HSE06-D3(BJ)": -1.17, "rev-vdW-DF2": -1.18, "RPBE": -0.55, "ωB97M-V on a cluster": -1.16}], "agreement": {"margin": 0.03, "all methods but CCSD(T) on a cluster and RPBE and ωB97M-V on a cluster": {"on_each_member's_sign": {"agree": 2, "disagree": 0}, "on_each_pair's_order": {"agree": 1, "disagree": 0}}, "all methods": {"on_each_member's_sign": {"agree": 2, "disagree": 0}, "on_each_pair's_order": {"agree": 1, "disagree": 0}}, "HSE06-D3(BJ) against r²SCAN+rVV10": {"on_each_member's_sign": {"agree": 2, "disagree": 0}, "on_each_pair's_order": {"agree": 1, "disagree": 0}, "mean_difference": 0.09, "mean_absolute_difference_as_percent_of_the_mean_size": 7.4, "mean_absolute_difference_in_changes_between_members_as_percent_of_their_mean_size": 33.3}, "rev-vdW-DF2 against r²SCAN+rVV10": {"on_each_member's_sign": {"agree": 2, "disagree": 0}, "on_each_pair's_order": {"agree": 1, "disagree": 0}, "mean_difference": 0.09, "mean_absolute_difference_as_percent_of_the_mean_size": 7.4, "mean_absolute_difference_in_changes_between_members_as_percent_of_their_mean_size": 16.7}, "CCSD(T) on a cluster against r²SCAN+rVV10": {"on_each_member's_sign": {"agree": 2, "disagree": 0}, "on_each_pair's_order": {"agree": 1, "disagree": 0}, "mean_difference": 0.13, "mean_absolute_difference_as_percent_of_the_mean_size": 10.7, "mean_absolute_difference_in_changes_between_members_as_percent_of_their_mean_size": 0.0}, "RPBE against r²SCAN+rVV10": {"on_each_member's_sign": {"agree": 2, "disagree": 0}, "on_each_pair's_order": {"agree": 1, "disagree": 0}, "mean_difference": 0.735, "mean_absolute_difference_as_percent_of_the_mean_size": 60.2, "mean_absolute_difference_in_changes_between_members_as_percent_of_their_mean_size": 8.3}, "ωB97M-V on a cluster against r²SCAN+rVV10": {"on_each_member's_sign": {"agree": 2, "disagree": 0}, "on_each_pair's_order": {"agree": 1, "disagree": 0}, "mean_difference": 0.115, "mean_absolute_difference_as_percent_of_the_mean_size": 9.4, "mean_absolute_difference_in_changes_between_members_as_percent_of_their_mean_size": 8.3}}}, {"quantity": "the reaction energy, in eV", "methods_and_checks": ["Plane-wave PAW DFT on slabs in VASP 6.6.1, with no zero-point terms. A learned potential proposed the structures, r²SCAN+rVV10 converged them, and any other method is a single point on those. Where 17 saddles from the same search were set against experiments, mostly for small molecules on silicon and metals, r²SCAN+rVV10's energy from the gas was off by 0.38 eV on average (70% of their mean size), and too low in 16. Against seven measured activation energies of eliminations from silanes, halodisilanes and germanes in the gas, r²SCAN+rVV10 with zero-point terms was off by 0.18 eV on average (8%), and missed our mark on the changes between like reactions (0.28 eV off, or about 100% of their mean size). On those molecules ωB97M-V (7%) and CCSD(T) (5%) met our marks. The highest step of one atom's removal didn't predict the measured activation energies of eight whole etches of Si and SiO₂, and missed our mark. Three of those, all by halogens or their atoms, had a stage for which no path to a stable product was found, and the other five were off by 0.8 eV on average (about 80%). These checks, and any counts of repeated searches, are from calculations in our DFT code, another code. The quickest 26 of 28 steps that were searched afresh in both codes had the same sort of outcome, though in one a search found only a part of the path. Their r²SCAN+rVV10 barriers and other energies differed by a mean 0.018 eV (under 2%), and by at most 0.05 eV but for two reaction energies (0.13 and 0.28 eV), whose searches probably found different products. The other 2 weren't compared. RPBE has no dispersion term, so can put a state that dispersion binds, as it does a large adsorbed molecule, far too high. The methods' agreement is therefore also counted without it. A value “on a cluster” is a hybrid's on the slab, corrected to the named method on a cluster that is cut from it, and so isn't independent of that hybrid's."], "members": [{"member": "(OH)₂", "note": "It's to the lowest product found, which is at another bond or site than the path. The path's own is +0.81 eV in r²SCAN+rVV10.", "r²SCAN+rVV10": 0.04, "HSE06-D3(BJ)": 0.19, "rev-vdW-DF2": 0.15, "RPBE": 0.5}, {"member": "F₂", "note": "It's to the lowest product found, which is at another bond or site than the path. The path's own is -0.07 eV in r²SCAN+rVV10.", "r²SCAN+rVV10": -0.47, "HSE06-D3(BJ)": -0.33, "rev-vdW-DF2": -0.37, "RPBE": 0.05}], "agreement": {"margin": 0.03, "all methods but RPBE": {"on_each_member's_sign": {"agree": 2, "disagree": 0}, "on_each_pair's_order": {"agree": 1, "disagree": 0}}, "all methods": {"on_each_member's_sign": {"agree": 1, "disagree": 1}, "on_each_pair's_order": {"agree": 1, "disagree": 0}}, "HSE06-D3(BJ) against r²SCAN+rVV10": {"on_each_member's_sign": {"agree": 2, "disagree": 0}, "on_each_pair's_order": {"agree": 1, "disagree": 0}, "mean_difference": 0.145, "mean_absolute_difference_as_percent_of_the_mean_size": 56.9, "mean_absolute_difference_in_changes_between_members_as_percent_of_their_mean_size": 2.0}, "rev-vdW-DF2 against r²SCAN+rVV10": {"on_each_member's_sign": {"agree": 2, "disagree": 0}, "on_each_pair's_order": {"agree": 1, "disagree": 0}, "mean_difference": 0.105, "mean_absolute_difference_as_percent_of_the_mean_size": 41.2, "mean_absolute_difference_in_changes_between_members_as_percent_of_their_mean_size": 2.0}, "RPBE against r²SCAN+rVV10": {"on_each_member's_sign": {"agree": 1, "disagree": 1}, "on_each_pair's_order": {"agree": 1, "disagree": 0}, "mean_difference": 0.49, "mean_absolute_difference_as_percent_of_the_mean_size": 192.2, "mean_absolute_difference_in_changes_between_members_as_percent_of_their_mean_size": 11.8}}}]}